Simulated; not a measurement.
{"formula": "SrAgSCl", "space_group": "R-3m", "property": "relaxed structure and formation energy", "method": {"name": "r²SCAN+rVV10", "program": "dft", "known_error": "On layered crystals in our tests, it missed measured formation enthalpies by 0.08 eV per atom and volumes by 1.9% on average. Its competing phases and elements may have used any of our builds. Put on one zero, their energies agreed within 0.13 meV per atom in nine of ten, but about one magnetic run in fifty ended in another state."}, "notes": ["A learned potential took the relaxation's first steps, and DFT finished it. No distortion of lower symmetry was looked for, except any that an order of spins or orbitals brings, so the crystal may be unstable against one.", "The hull is built from a list of measured and predicted phases of these elements, in the same method. Most of those were relaxed by a learned potential and then loosely by DFT, which in a few left the potential's cell as it was.", "In our tests the cohesive energies of 22 transition metals missed by 0.4 eV per atom on average, and a compound carries its elements' errors in proportion.", "Our list of phases has no other structure of this formula, so none was compared.", "r²SCAN+rVV10 puts Cu's and Ag's filled d levels too high, so such a compound's gap is typically 0.6 to 1.1 eV too narrow, and can close."], "structure": {"cell": {"a": 4.325, "c": 36.793}, "sites": [["Ag", "6c", 0, 0, 0.1895], ["Sr", "6c", 0, 0, 0.4061], ["S", "6c", 0, 0, 0.1177], ["Cl", "6c", 0, 0, 0.2989]], "relaxed_in": "r²SCAN+rVV10", "before_relaxation": {"source": "a calculated one from the Alexandria database", "space_group": "R-3m", "cell": {"a": 4.36, "c": 38.815}, "sites": [["Ag", "6c", 0, 0, 0.1893], ["Sr", "6c", 0, 0, 0.41], ["S", "6c", 0, 0, 0.1199], ["Cl", "6c", 0, 0, 0.2938]]}}, "values": {"formation_energy_eV_per_atom": -1.719, "energy_above_hull_meV_per_atom": 43, "cohesive_energy_eV_per_atom": 4.09, "band_gap_eV": 2.12, "gap_is_direct": true, "least_direct_gap_eV": 2.12, "density_g_per_cm3": 4.4, "volume_Å3_per_atom": 24.84, "magnetic_order": "none", "dimensions_of_bonding": 2, "is_polar": false, "nearest_neighbours_Å": {"Ag–S": 2.64, "Sr–Cl": 2.87}, "neighbours": {"Ag": "4 S (1 at 2.64 and 3 at 2.68 Å) and 3 Ag at 3.01 Å [AgS₄ tetrahedron]", "Sr": "3 Cl at 2.87 Å and 3 S at 2.99 Å [SrCl₃S₃ octahedron, angles 85 to 98°]", "S": "4 Ag (1 at 2.64 and 3 at 2.68 Å) and 3 Sr at 2.99 Å", "Cl": "3 Sr at 2.87 Å"}, "shortest_distances_of_other_pairs_Å": {"Ag–Sr": 3.62}, "lowest_mixture_of_other_formulas": [{"formula": "Ag2S", "space_group": "P2_1/c", "share_of_atoms": 0.375, "formation_energy_eV_per_atom": -0.107, "structure_is_from": "the Materials Project"}, {"formula": "SrCl2", "space_group": "Pnma", "share_of_atoms": 0.375, "formation_energy_eV_per_atom": -2.932, "structure_is_by_analogy": true}, {"formula": "SrS", "space_group": "Fm-3m", "share_of_atoms": 0.25, "formation_energy_eV_per_atom": -2.489, "structure_is_from": "the Materials Project"}], "energy_above_that_mixture_meV_per_atom": 43}, "notes_on_the_results": {"notes": ["Through its 4 S, Ag shares edges with 3 Ag and 3 Sr, and corners with 6 Ag (Ag–S–Ag 108°) and 6 Sr. Through its 3 S and 3 Cl, Sr shares edges with 3 Ag and 6 Sr, and corners with 6 Ag.", "The strongest bonds, judged by their lengths, form layers, and the shortest contact between those is Cl–Cl at 3.56 Å.", "The formation energy is relative to fcc Ag, fcc Sr (ferromagnetic in r²SCAN+rVV10, unlike the real metal; the moments lower that metal by about 8 meV per Sr atom), orthorhombic S₈ and Cl₂ molecules.", "The SrCl₂ in the mixture lies 9 meV per atom below a measured form, which is in space group Fm-3m (COD 1541509).", "No moments survive from a start with parallel spins.", "The band gap is direct, at Γ."]}, "run_times": {"relaxation_and_ground_state": ["The learned potential PET-MAD, first guess at the structure, which DFT may not use (8 atoms): 13 s on 4 vCPUs (AMD EPYC).", "r²SCAN+rVV10 single point (8 atoms, 64 k-points, spin-polarised): 14 s on 4 vCPUs (Intel Xeon).", "r²SCAN+rVV10 relaxation (8 atoms, 64 k-points, 7 steps): 23 s on 4 vCPUs (Intel Xeon).", "r²SCAN+rVV10 relaxation (8 atoms, 196 k-points, 2 steps): 6 s on 16 vCPUs (Intel Xeon).", "r²SCAN+rVV10 single point with band energies, 2 runs (8 atoms, 64 k-points): 6 s (bands at 3 k-points) and 18 s (bands at 48 k-points) on 4 vCPUs (Intel Xeon).", "Together these used 6.5 vCPU-minutes."]}}